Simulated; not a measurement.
{"material": "amorphous Co₅₅B₂₃Cr₂₂", "nominal_atomic_percent": {"B": 23.0, "Co": 55.0, "Cr": 22.0}, "how_its_cells_were_made": "The learned potential PET-OMat-S 1.0 cooled 4 melts of about 100 atoms (starting temperature 2400 to 2900 K) at 67 to 80 K/ps, with its pressure corrected to DFT's, to 45% of their starting temperature, and then to 300 K in a few ps. VASP, in r²SCAN at one k-point, with collinear spin from a ferromagnetic start, then relaxed each glass's atoms and volume at 0 K. So fast a quench leaves more disorder than a real glass has, and the composition may really crystallise or unmix.", "cell": "Number 1 of 4. One cell's values scatter about the glass's.", "atoms_in_the_cell": {"B": 23, "Co": 55, "Cr": 22}, "structure": {"method": "A learned potential's quench, relaxed in r²SCAN by VASP.", "cubic_cell_side_angstrom": 10.022, "positions_angstrom": {"B": [[4.42, 1.77, 7.99], [9.31, 3.43, 3.03], [0.05, 9.28, 7.13], [2.58, 0.57, 2.42], [5.84, 7.17, 6.26], [1.53, 4.46, 1.71], [3.67, 6.73, 0.95], [0.14, 9.61, 4.59], [5.43, 4.56, 2.8], [9.65, 7.11, 1.41], [7.04, 3.19, 0.37], [1.58, 3.13, 0.41], [9.78, 0.5, 0.86], [8.58, 5.7, 0.88], [7.96, 2.91, 4.07], [6.75, 5.65, 3.44], [7.66, 1.19, 4.63], [6.4, 7.23, 9.23], [7.94, 1.08, 8.1], [7.37, 4.31, 7.4], [2.95, 6.8, 4.15], [6.54, 0.4, 3.54], [9.57, 6.14, 6.49]], "Co": [[1.78, 6.86, 2.07], [4.06, 7.65, 2.73], [6.08, 0.83, 7.37], [5.63, 3.51, 8.38], [7.08, 5.13, 9.55], [5.17, 3.98, 0.77], [0.01, 7.78, 3.36], [6.19, 8.29, 3.11], [4.47, 0.05, 3.43], [4.32, 8.16, 5.17], [4.83, 5.98, 9.14], [4.29, 2.82, 6.31], [9.45, 7.96, 5.67], [8.34, 7.3, 9.69], [3.46, 5.26, 2.64], [3.94, 6.61, 6.92], [7.52, 8.52, 7.4], [4.24, 0.74, 1.16], [5.13, 8.34, 7.82], [1.5, 3.84, 3.67], [0.14, 1.84, 9.52], [2.92, 4.91, 0.31], [1.61, 9.64, 8.34], [5.64, 5.0, 6.56], [7.66, 6.28, 7.17], [7.32, 7.16, 4.92], [8.36, 1.51, 2.57], [0.64, 8.49, 0.34], [9.42, 4.11, 6.64], [1.21, 3.78, 8.62], [6.32, 0.07, 1.64], [4.1, 3.47, 4.01], [0.04, 7.51, 8.06], [4.93, 8.31, 0.4], [2.42, 1.76, 7.81], [1.41, 5.72, 7.29], [5.51, 1.66, 4.8], [7.51, 2.53, 6.19], [8.57, 0.25, 6.23], [5.76, 1.67, 9.72], [8.03, 6.86, 2.58], [7.49, 4.26, 2.16], [2.77, 8.86, 1.24], [8.06, 2.97, 8.6], [3.98, 0.05, 8.97], [8.3, 9.35, 3.85], [6.33, 3.92, 4.53], [9.91, 5.31, 2.41], [9.17, 9.69, 8.9], [1.23, 0.39, 6.01], [7.97, 1.31, 0.3], [0.56, 0.03, 2.63], [3.54, 2.64, 9.63], [5.89, 2.33, 2.4], [0.73, 2.29, 2.08]], "Cr": [[6.29, 9.4, 5.43], [2.04, 8.02, 6.4], [8.43, 9.01, 1.37], [2.56, 1.55, 4.31], [8.62, 5.0, 4.54], [9.25, 5.17, 8.63], [2.7, 7.42, 9.04], [0.94, 5.98, 4.75], [3.13, 2.79, 1.98], [5.88, 6.29, 1.46], [3.37, 4.44, 7.87], [9.85, 1.94, 4.6], [1.95, 0.9, 0.4], [9.94, 1.81, 7.35], [6.75, 9.45, 9.39], [0.73, 5.91, 0.02], [3.73, 0.23, 6.33], [1.56, 3.22, 6.14], [2.27, 8.91, 4.03], [5.02, 6.07, 4.4], [2.99, 4.99, 5.4], [9.28, 3.66, 0.62]]}}, "density": {"method": "The volume that VASP's r²SCAN gave after the learned potential's quench.", "known_error": "Against 31 measured amorphous metals it was 3% high on average, and its root-mean-square error in a change was 9%.", "g_per_cm3": 7.64}}